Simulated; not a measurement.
{"formula": "Fe2Ni9Pd", "space_group": "P4/mmm", "property": "magnetic ground state among collinear orders", "method": {"name": "r²SCAN", "program": "dft", "known_error": "On metals of V to Ni other than oxides and halides in our tests, it told rightly whether a magnet has a net moment or is an antiferromagnet in 82 of 96, made strong magnets' net moments 14% too large on average, and gave moments to 13 of 22 that have no magnetic order. Its competing phases and elements may have used any of our builds. Put on one zero, their energies agreed within 0.13 meV per atom in nine of ten, but about one magnetic run in fifty ended in another state."}, "notes": ["The moments are spins alone, and a site's is that within a sphere whose radius is about 0.4 of its atom's shortest bond.", "A label such as Ni1 counts that element's sites, in the structure's order.", "Moments that are too large can reverse the polarisation's sign, as they do in iron.", "r²SCAN puts the magnetic metals Cr, Fe and Co too low in energy beside many of their compounds, so one that has been made can seem unstable, most of all where that element is among its competing phases.", "In our tests r²SCAN made most magnetic metals' net moments too large, a few by over half. A weak moment can be several times too large, and even a large one may not be real."], "caution": "Some of these results are doubtful; see the notes after them.", "structure": {"cell": {"a": 3.551, "c": 10.592}, "sites": [["Fe", "2g", 0, 0, 0.335], ["Ni", "1c", 0.5, 0.5, 0], ["Ni", "2e", 0, 0.5, 0.5], ["Ni", "2h", 0.5, 0.5, 0.3369], ["Ni", "4i", 0, 0.5, 0.1752], ["Pd", "1a", 0, 0, 0]], "relaxed_in": "r²SCAN", "starting_structure": "a calculated one from the Alexandria database"}, "values": {"magnetic_order": "ferromagnetic", "kind_of_order_is_decided_in_this_method": true, "net_moment_μB_per_formula_unit": 12.99, "magnetisation_T": 1.13, "site_moments_μB": {"Fe": 3.15, "Ni1": 0.83, "Ni2": 0.82, "Ni3": 0.82, "Ni4": 0.81, "Pd": 0.2}, "spin_polarisation_at_fermi_level_percent": -60, "list_of_orders": [{"order": "parallel spins", "energy_meV_per_magnetic_atom": 0}, {"order": "spins opposed in none of the Fe–Fe pairs at 3.50 Å, none at 3.55 Å and 1/5 at 7.10 Å", "energy_meV_per_magnetic_atom": 15.6}, {"order": "spins opposed in all of the Fe–Fe pairs at 3.50 Å, none at 3.55 Å and none at 7.10 Å", "energy_meV_per_magnetic_atom": 41}, {"order": "spins opposed in none of the Fe–Fe pairs at 3.50 Å, 1/4 at 3.55 Å and 2/5 at 7.10 Å", "energy_meV_per_magnetic_atom": 58}]}, "ground_state": {"method": "r²SCAN", "program": "dft", "energy_above_hull_meV_per_atom": 24}, "notes_on_the_results": {"notes": ["By their coarse meshes of k-points, the list's energies can be several meV off.", "The polarisation is averaged over about 0.1 eV, and is negative since it favours the minority spin.", "This is the lowest state found from 15 collinear starts. The list's distances and energies, per Fe or Ni atom, are from rougher runs with fewer k-points, on the structure relaxed from parallel spins. With the two compared states relaxed and with the full k-points, the best other state lies 15.8 meV per Fe or Ni atom higher. The list leaves out further states, from +65 up."]}}